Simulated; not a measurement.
{"formula": "Sr8RhPdAu2", "space_group": "P2/m", "property": "Mössbauer parameters", "of": {"nucleus": "197Au"}, "method": {"name": "r²SCAN", "program": "dft", "known_error": "Those of linear gold(I) were 11 to 38% too small, and those of square-planar gold(III) up to 1.9 mm/s off, most of all where the measured one is near zero."}, "notes": ["Spin–orbit coupling is left out, which can move the gradients at and beside Au. In our tests it moved some heavy elements' by next to nothing, and Bi's in Bi₂Se₃ by over half.", "The line was fitted to shifts from −1.47 to +2.45 mm/s, so one outside that range may be further off."], "values": {"sites": {"Au": {"isomer_shift_mm_per_s": null, "quadrupole_splitting_mm_per_s": -0.39, "Vzz_1e21_V_per_m2": -3.68, "asymmetry": 0.05, "Vzz_axis": "at 53° to its shortest bond (to Sr)"}}}, "structure": {"cell": {"a": 7.203, "b": 9.003, "c": 7.295, "beta": 90.19}, "sites": [["Sr", "2m", 0.254, 0, 0.6827], ["Sr", "2n", 0.2624, 0.5, 0.6766], ["Sr", "4o", 0.2227, 0.2428, 0.1659], ["Rh", "1a", 0, 0, 0], ["Pd", "1b", 0, 0.5, 0], ["Au", "2l", 0.5, 0.2476, 0.5]], "relaxed_in": "r²SCAN", "starting_structure": "a calculated one from the Alexandria database"}, "ground_state": {"method": "r²SCAN", "program": "dft", "energy_above_hull_meV_per_atom": 16, "magnetic_order": "none"}, "notes_on_the_results": {"notes": ["The parameters are for atoms at rest. Velocities are for the γ ray of 77.3 keV. The splitting has the sign of eQVzz, for the ground level's tabulated quadrupole moment Q of +547 mb (Stone, IAEA, INDC(NDS)-0833, 2021).", "At Au the isomer shift comes out as +8.52 mm/s.", "At Au, a coarser mesh of k-points changes the quadrupole splitting by 0.05 mm/s.", "By Löwdin's projections in the DFT code, Au's d orbitals hold 9.70 electrons, and dxy + dx²−y² − (dxz + dyz)/2 − dz² is 0.00, with z along the axis of Vzz. These counts move charge from anions to cations, so they compare only between sites with like neighbours, and to about 0.03 electron. A positive imbalance makes Vzz more positive, but uneven p orbitals, which aren't counted, often outweigh it.", "The isomer shift is against a source in Pt, from the density at the nucleus by a straight line that is fitted to the measured shifts of 12 sites. It misses those by nearly a fifth of their range, so the shift isn't given as a value."]}, "run_times": {"this_property": ["r²SCAN single point with electric field gradients (12 atoms, 420 k-points): 2.6 min on 4 vCPUs (Intel Xeon).", "r²SCAN single point with electric field gradients on a coarser k-mesh as a check (12 atoms, 200 k-points): 1.9 min on 4 vCPUs (Intel Xeon).", "r²SCAN single point (12 atoms, 200 k-points): 29 s on 16 vCPUs (AMD EPYC).", "Together these used 26 vCPU-minutes."]}}